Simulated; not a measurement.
{"formula": "Li2Tl3MoF9", "space_group": "P-3m1", "property": "band gap", "method": {"name": "HSE06, without phonons or spin–orbit coupling", "program": "dft", "known_error": "In our one test on a magnet of a 4d or 5d metal HSE06's gap was about 2 eV wider than the measured one, and in 44 magnetic insulators of 3d metals it missed by 0.7 eV on average."}, "notes": ["The least direct gap is taken within one spin.", "Spin–orbit coupling, which is left out, may narrow this gap.", "In our tests on 202 insulators with thallium, it took 0.15 eV off the gap in the median, and up to 1.0.", "An atomic sphere holds only a third to three quarters of a 4d or 5d ion's spin.", "The remaining notes are on the crystal's structure and ground state.", "The gap in r²SCAN+U may be too narrow, but a U on Mo or W can also open a gap in a crystal that is really a metal.", "r²SCAN+U can choose the wrong magnetic order, or give one to a crystal that really has none."], "caution": "The crystal's structure or ground state is in some doubt; see the notes after the results.", "values": {"band_gap_eV": 2.21, "gap_type": "indirect", "valence_top_at": "M", "conduction_bottom_at": "A", "least_direct_gap_eV": 2.27, "least_direct_gap_at": "H", "band_gap_with_spin_orbit_eV": null, "sizes_of_the_largest_moments_within_atomic_spheres_μB": {"Mo": 1.12}}, "structure": {"cell": {"a": 5.864, "c": 7.49}, "sites": [["Li", "2d", "1/3", "2/3", 0.1249], ["Tl", "1a", 0, 0, 0], ["Tl", "2d", "1/3", "2/3", 0.72], ["Mo", "1b", 0, 0, 0.5], ["F", "3e", 0.5, 0, 0], ["F", "6i", 0.1547, 0.8453, 0.3408]], "relaxed_in": "r²SCAN+U (U = 2.7 eV on Mo)", "starting_structure": "a calculated one from the Alexandria database"}, "ground_state": {"method": "r²SCAN+U", "program": "dft", "energy_above_hull_meV_per_atom": 30, "band_gap_eV": 1.81, "band_gap_with_spin_orbit_eV": 1.8, "magnetic_order": "ferromagnetic", "kind_of_order_is_decided_in_this_method": false}, "notes_on_the_results": {"notes": ["Both edges belong to the majority spin.", "HSE06 with spin–orbit coupling isn't set up here for magnets. The change that the coupling makes in r²SCAN+U would leave a gap of 2.20 eV, but what it does to this partly filled shell there needn't hold in HSE06.", "The remaining notes are on the crystal's structure and ground state.", "The magnetic order is undecided, since the lowest states are too close to rank with confidence.", "The gap depends on the order: in r²SCAN+U and on the same k-points, another state, with opposed spins and no net moment, has a gap that is 0.09 eV wider."]}, "run_times": {"this_property": ["HSE06 single point with band energies, 2 runs (15 atoms, 36 k-points, bands at 5 k-points, spin-polarised): 60 s to 2.6 min each on 16 vCPUs (Intel Xeon).", "PBEsol+U single point, 2 runs (15 atoms, 18 k-points, spin-polarised): 9 to 10 s each on 4 vCPUs (Intel Xeon).", "PBEsol+U search for the lowest filling of the orbitals (15 atoms, 18 k-points, spin-polarised, light settings): 39 s on 4 vCPUs (Intel Xeon).", "Together these used 62 vCPU-minutes."]}}